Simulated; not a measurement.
{"formula": "NaBi2MnO6", "space_group": "R3", "property": "effective masses", "method": {"name": "r²SCAN+U without spin–orbit coupling or phonons, as the bare bands' conductivity masses, averaged over each edge's carriers at 300 K", "program": "The DFT code and BoltzTraP2 26.3.1"}, "notes": ["A carrier's mass is the harmonic mean over directions.", "The distance to the next band is the least at one k-point, among the states within 0.1 eV of the edge.", "A density-of-states mass is that of one band with both spins which would hold as many carriers.", "Spin–orbit coupling on its heavy atoms can change the masses markedly.", "The moments are held in their order, which a real crystal may have lost at 300 K. Another order, even of nearly the same energy, can halve or double a heavy mass.", "These masses can depend strongly on the U, and with the same U two codes differed by a quarter in one of our tests. Real carriers in such a crystal may hop as small polarons, which are left out.", "Coordinates of k are in the reciprocal axes of the conventional cell.", "The remaining notes are on the crystal's structure and ground state.", "In our tests on oxides, the gap in r²SCAN with a U missed measured ones by 0.5 eV on average, and was about as often too wide as too narrow.", "r²SCAN+U can choose the wrong magnetic order, or give one to a crystal that really has none."], "caution": "Some of these results are doubtful; see the notes after them.", "structure": {"cell": {"a": 5.558, "c": 14.551}, "sites": [["Na", "3a", 0, 0, 0], ["Bi", "3a", 0, 0, 0.2142], ["Bi", "3a", 0, 0, 0.7263], ["Mn", "3a", 0, 0, 0.5166], ["O", "9b", 0.0177, 0.7424, 0.6007], ["O", "9b", 0.0805, 0.3468, 0.1149]], "relaxed_in": "r²SCAN+U (U = 1.7 eV on Mn)", "starting_structure": "a calculated one from the Alexandria database"}, "values": {"electron_mass_mₑ": 4.1, "electron_masses_by_direction_mₑ": {"in the ab plane": 3.7, "along c": 5.3}, "electron_density_of_states_mass_mₑ": 7.7, "effective_density_of_conduction_states_at_300_K_per_cm3": 5.4e+20, "conduction_bottom_at": "near k = (0.59, −0.17, 0.29)", "distance_to_the_next_conduction_band_of_its_spin_eV": 1.23, "distance_to_the_conduction_bottom_of_the_other_spin_eV": 1.97, "hole_mass_mₑ": 4.5, "hole_masses_by_direction_mₑ": {"in the ab plane": 4.1, "along c": 5.5}, "hole_density_of_states_mass_mₑ": 7.8, "effective_density_of_valence_states_at_300_K_per_cm3": 5.4e+20, "valence_top_at": "near k = (0.63, −0.53, 0.57)", "distance_to_the_next_valence_band_of_its_spin_eV": 0.32, "distance_to_the_valence_top_of_the_other_spin_eV": 0.1}, "ground_state": {"method": "r²SCAN+U", "program": "dft", "energy_above_hull_meV_per_atom": 57, "magnetic_order": "ferromagnetic"}, "notes_on_the_results": {"notes": ["The gap of these bands, 0.62 eV, is well under HSE06's, 1.27, but HSE06 can overstate the gaps of such compounds, so either may be the nearer."], "on_the_method": {"known_error": "We have no test on magnets or on bands as narrow as its electrons' and holes', whose masses depend strongly on the functional and the U, and whose real carriers often hop as small polarons."}}, "run_times": {"this_property": ["r²SCAN+U single point with band energies, 6 runs (10 atoms, 392 k-points, spin-polarised): from 12 s (bands at 2 k-points) to 47 s (bands at 74 k-points) on 16 vCPUs (Intel Xeon), summing to 3.6 min.", "BoltzTraP2, band interpolation and Boltzmann transport (10 atoms, 4 bands, 580 irreducible k-points): 7 s on 4 vCPUs (Intel Xeon).", "Together these used 58 vCPU-minutes."]}}